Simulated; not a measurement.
{"capacitor": "A film of tetragonal (P4mm) BaTiO₃ (001), 17 cation planes thick, ending in TiO₂, at the polar bulk's lattice, between SrO-ended SrVO₃(001) electrodes", "model": "It's a periodic stack at 0 K, which starts as one domain with abrupt, coherent interfaces, though the search may move their outermost anions. One slab of the electrode joins the film's top to the next image's bottom, which shorts the capacitor. The cell's area is 15.7 Å², each plane has 1 of the film's cations, and the electrodes are strained onto it. All but three planes at each face of the film move sideways as one, so in its middle the octahedra can't tilt, nor the film polarise in its plane. Each electrode is centred on the fourfold axis of a simple perovskite's cell, and the stack is held to whatever symmetry it has.", "method": "Plane-wave PAW DFT in VASP 6.6.1 at 520 eV, with 6 irreducible k-points, Gaussian smearing of 0.15 eV and no spin. For each face the learned potential PET-MAD proposed structures, from the registries that keep a simple perovskite's fourfold axis, at one orientation of the electrode. The whole stack's atoms and its third cell vector were then relaxed in r²SCAN+rVV10, with PET-MAD proposing the steps. Every other method is a single point on that structure. A barrier is the distance from the Fermi level to the film's band edge, extrapolated to its outermost cations along the straight line of the electrostatic potential at its middle's atoms, whose slope is the field. In a polar (001) fluorite that line is fitted with a tail from each face, which falls to 31% a plane, so its field is the one that the middle would have without the faces' distortions. r²SCAN+rVV10's edges are those of a crystal that repeats the film's middle, on a Γ-centred mesh and without spin–orbit coupling. Each other method's edges are those, moved by its difference from r²SCAN+rVV10 in the bulk. r²SCAN+rVV10, PBEsol, LDA and RPBE, whose gaps are too small, are each self-consistent in the whole stack. The values with HSE06's edges keep r²SCAN+rVV10's potential and Fermi level in the stack. The polarisation is the Berry phase of the crystal that repeats the middle, and the displacement field adds the electrons' response to the film's field, by PBEsol's optical permittivity. A layer's offset is null where it lacks a fifth or more of the bulk's anions. A contact is a pair within 1.2 times the sum of its covalent radii, and isn't a bond where anions lie between two metals.", "known_errors": "These ideal interfaces miss our marks against measured ones, which are rough, oxidised and full of defects. Our 52 barriers with HSE06's edges are a mean of 0.6 eV (28%) off, counting three that we couldn't calculate as wholly wrong, and their changes between electrodes 0.47 eV (94%), with 71% of signs right. In GaN the Fermi level always came out too near the valence band, by up to 1.2 eV. In our own tests, HSE06 in the whole stack differed from its edges alone by a mean of 0.15 eV, and by up to 0.7 (25%). An electrode twice as thick moved two stacks' barriers by up to 0.07 eV (3%), and Quantum ESPRESSO matched VASP's PBEsol barriers to a mean of 0.01 eV (under 1%). The barriers' changes on switching also miss our mark. Eight are a mean of 0.7 eV (130%) from measured ones, which is worse than guessing no change. SrRuO₃'s screening length on BaTiO₃ is 2.1 and 3.4 times two measured ones. An electrode twice as thick moved two stacks' changes by 0.05 eV (14 and 10%). Faces of nearly the same energy can have very different barriers, and the search can miss a lower one. Between HfO₂, Hf₀.₅Zr₀.₅O₂ and ZrO₂ on one electrode, beyond the usual shift between those films, 30% of the barriers differed by over 0.25 eV (14% of their mean), and the worst by 2.5 eV, which can reverse the change on switching. So such a difference may come from the face that was found, and not from the film or electrode.", "numerical_checks": "The relaxation took 10 DFT points, and left a largest force of 0.017 eV/Å. A single point with spin ended with moments of up to 1.12 µB, on V, and an energy 0.332 eV a cell lower. A finer k-mesh moves PBEsol's barriers by up to 0.070 eV (3.9% of its gap), and the voltage across the film from -0.524 to -0.476 V (by 9%). Spin moves r²SCAN+rVV10's barriers by up to 0.218 eV (9.8% of its gap), and the voltage across the film from -0.599 to -0.873 V (by 46%).", "doubts": ["Some of these results are doubtful; see the notes after them."], "the_film's_bulk": {"lattice": "stress-free", "atoms_in_its_cell": 5, "that_cell's_r²SCAN+rVV10_edges_A": [3.965, 3.965, 4.061], "angles_deg": [90.0, 90.0, 90.0], "gaps_eV": {"r²SCAN+rVV10": 2.23, "PBEsol": 1.83, "LDA": 1.78, "RPBE": 1.91, "TASK": 2.62, "HSE06": 3.33}, "the_polar_phase's_r²SCAN+rVV10_polarisation_across_the_film_uC_per_cm2": 34.4, "its_PBEsol_optical_permittivity": 5.65}, "the_electrodes": {"crystal": "cubic perovskite SrVO₃", "face": "SrO-ended SrVO₃(001)", "r²SCAN+rVV10_bulk_a_b_c_A": [3.82, 3.82, 3.82], "principal_strains_to_fit_the_film_percent": [3.8, 3.8], "atomic_planes": 7, "atoms_in_its_first_plane": {"Sr": 1, "O": 1}}, "on_switching": {"about": "The downward state is the upward one inverted. Each electrode keeps one registry in both polarities, but its bonding can change. The effective screening length is ε₀ times the barrier's change over the displacement field's, and is negative where that bonding outweighs the imperfect screening.", "either_electrode": {"electron_barrier_with_the_polarisation_pointing_away_less_towards_it_eV": {"the_methods_agree_in_sign": "yes", "PBEsol_on_a_finer_k-mesh": 0.48, "r²SCAN+rVV10_with_spin": 0.87}}}, "polarised_upwards": {"outcome": "It stays polar, with 75% of the bulk's polarisation across its middle.", "between_the_outermost_cation_planes_A": 32.18, "r²SCAN+rVV10_in_the_middle": {"upward_polarisation_of_its_structure_at_no_field_uC_per_cm2": 25.8, "upward_displacement_field_uC_per_cm2": 24.9, "strain_across_the_film_percent": -0.8}, "r²SCAN+rVV10_cation_planes_from_the_bottom": {"height_A": [0.0, 1.97, 4.03, 5.99, 8.06, 10.02, 12.09, 14.04, 16.12, 18.07, 20.14, 22.1, 24.17, 26.12, 28.19, 30.15, 32.18], "cations'_offset_above_their_layer's_anions_A": [0.13, 0.09, 0.1, 0.09, 0.1, 0.08, 0.1, 0.08, 0.1, 0.08, 0.1, 0.08, 0.1, 0.08, 0.09, 0.08, 0.04], "that_offset_in_the_bulk_A": [0.14, 0.13, 0.14, 0.13, 0.14, 0.13, 0.14, 0.13, 0.14, 0.13, 0.14, 0.13, 0.14, 0.13, 0.14, 0.13, 0.14], "states_at_the_Fermi_level_per_eV_and_cation": [0.071, 0.0009, 0.0079, 9e-05, 0.00097, 1.4e-05, 0.00056, 2.7e-05, 0.0036, 0.00015, 0.021, 0.00064, 0.085, 0.0017, 0.2, 0.0031, 0.25], "cations'_mean_Bader_charge_e": [2.31, 1.56, 2.3, 1.56, 2.3, 1.56, 2.3, 1.56, 2.3, 1.56, 2.3, 1.56, 2.3, 1.56, 2.3, 1.56, 2.29]}, "r²SCAN+rVV10_interfaces": {"bottom": {"outermost_cations_to_the_electrode's_first_plane_A": 1.99, "that_plane's_buckling_A": 0.08, "outermost_non-metals'_heights_beyond_those_cations_A": {"O": [0.13, 0.13]}, "contacts_from_the_film_to_the_electrode": [{"pair": "Ti–O", "per_nm2": 6.4, "shortest_and_mean_A": [2.03, 2.03]}, {"pair": "O–Sr", "per_nm2": 25.4, "shortest_and_mean_A": [2.69, 2.69]}, {"pair": "Ti–Sr", "per_nm2": 25.4, "shortest_and_mean_A": [3.41, 3.41]}, {"pair": "Ba–Sr", "per_nm2": 6.4, "shortest_and_mean_A": [3.92, 3.92]}], "Bader_charge_of_the_electrode's_nearer_half_e_per_nm2": 1.65, "outermost_non-metals'_mean_Bader_charges_e": {"O": -1.31}, "search": "Of 2 structures relaxed on PET-MAD, no other was distinct and low enough to try in DFT."}, "top": {"outermost_cations_to_the_electrode's_first_plane_A": 1.88, "that_plane's_buckling_A": 0.04, "outermost_non-metals'_heights_beyond_those_cations_A": {"O": [-0.04, -0.04]}, "contacts_from_the_film_to_the_electrode": [{"pair": "Ti–O", "per_nm2": 6.4, "shortest_and_mean_A": [1.86, 1.86]}, {"pair": "O–Sr", "per_nm2": 25.4, "shortest_and_mean_A": [2.78, 2.78]}, {"pair": "Ti–Sr", "per_nm2": 25.4, "shortest_and_mean_A": [3.39, 3.39]}, {"pair": "Ba–Sr", "per_nm2": 6.4, "shortest_and_mean_A": [3.94, 3.94]}], "Bader_charge_of_the_electrode's_nearer_half_e_per_nm2": 0.99, "outermost_non-metals'_mean_Bader_charges_e": {"O": -1.31}, "search": "Of 2 structures relaxed on PET-MAD, no other was distinct and low enough to try in DFT."}}, "r²SCAN+rVV10_structure": {"formula": "Ti9O36Ba8Sr4V3", "cell_A": [[3.965, 0.0, 0.0], [0.0, 3.965, 0.0], [0.0, 0.0, 47.269]]}}, "notes_on_the_results": {"doubts": ["In this stack, spin moves r²SCAN+rVV10's barriers by up to 0.218 eV (9.8% of its gap), and the voltage across the film from -0.599 to -0.873 V (by 46%).", "In this stack, in r²SCAN+rVV10 a band edge at a face is past the Fermi level, so carriers have spilled into the film. "]}, "run_times": ["r²SCAN+rVV10 relaxation of the film's bulk crystal in VASP (5 atoms): 494 s on 32 vCPUs (AMD EPYC).", "r²SCAN+rVV10, PBEsol, LDA, RPBE, TASK band edges of the film's bulk crystal in VASP (5 atoms): 51 s on 32 vCPUs (AMD EPYC).", "HSE06 band edges of the film's bulk crystal in VASP (5 atoms): 881 s on 32 vCPUs (AMD EPYC).", "r²SCAN+rVV10 Berry phases and PBEsol optical permittivity of the film's bulk crystal in VASP (5 atoms): 1,003 s on 32 vCPUs (AMD EPYC).", "r²SCAN+rVV10 relaxation of an electrode's bulk crystal in VASP (5 atoms): 609 s on 16 vCPUs (AMD EPYC).", "search for an interface's structure with the learned potential PET-MAD, 2 runs (35 atoms): 32 to 34 s each on 8 vCPUs (Intel Xeon).", "first relaxation of a capacitor with the learned potential PET-MAD (60 atoms): 15 s on 8 vCPUs (Intel Xeon).", "r²SCAN+rVV10 relaxation of a capacitor in VASP, with steps from PET-MAD, 2 runs (60 atoms): 632 to 2,059 s each on 32 vCPUs (AMD EPYC).", "r²SCAN+rVV10 single point of a capacitor in VASP, with Bader charges by critic2, 2 runs (60 atoms): 262 to 464 s each on 32 vCPUs (AMD EPYC, Intel Xeon).", "PBEsol, LDA, RPBE single points of a capacitor in VASP (60 atoms): 391 s on 32 vCPUs (Intel Xeon).", "PBEsol single point of a capacitor in VASP (60 atoms): 313 s on 32 vCPUs (Intel Xeon).", "r²SCAN+rVV10 single point of a capacitor with spin in VASP (60 atoms): 969 s on 32 vCPUs (AMD EPYC).", "single points of a capacitor in VASP, with no result: 468 s on 32 vCPUs (AMD EPYC).", "r²SCAN+rVV10 band edges and Berry phase of a crystal that repeats the film's middle in VASP (5 atoms): 85 s on 32 vCPUs (Intel Xeon)."]}